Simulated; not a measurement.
{"formula": "TiO2", "space_group": "P4_2/mnm", "property": "the electronic permittivity and Born charges in a chosen functional, on the same structure", "method": {"name": "the electrons' response, starting from the crystal as relaxed in r²SCAN", "program": "our DFT code", "settings": {"functional": "hse06"}, "run_in": "HSE06", "as_run": ["Our DFT code calculated the response to a field by perturbation theory in HSE06, on the structure from r²SCAN."], "by_quantity": ["birefringence: HSE06, on the structure from r²SCAN, of the electrons alone, at long wavelengths; in size", "electronic permittivity: HSE06, on the structure from r²SCAN", "refractive index: HSE06, on the structure from r²SCAN, of the electrons alone, at long wavelengths"], "in_general": "Perturbation theory in the chosen functional, with no U, gives the electrons' response to a uniform field, with local fields and exchange and correlation. The structure and magnetic order stay the ground state's, so a difference between functionals is the electrons' alone. Against about 20 crystals' measurements, the mean permittivity in PBEsol was typically 10% high, in r²SCAN 4% high and in HSE06 2% off, more at narrow gaps. Our DFT code, or in a repeat VASP, gives the permittivity and the Born charges, and our own scripts impose the crystal's symmetry and the charges' sum rule, and take square roots for the indices."}, "notes": ["Our DFT code calculated the response to a field by perturbation theory in HSE06, on the structure from r²SCAN."], "values": {"electronic_permittivity_in_HSE06": 6.04, "refractive_index_in_HSE06": 2.459, "birefringence_in_HSE06": 0.207}, "structure": {"cell": {"a": 4.597, "c": 2.953}, "sites": [["Ti", "2a", 0, 0, 0], ["O", "4f", 0.3046, 0.3046, 0]], "relaxed_in": "r²SCAN", "starting_structure": "a measured one from the Crystallography Open Database"}, "notes_on_the_results": {"notes": ["Electronic permittivity ε∞, with the ions held: 5.70 in the plane of a and b and 6.73 along c, with a mean of 6.04. Well below the gap and above the vibrations, the mean gives a refractive index of 2.459, and the birefringence is 0.207, with the higher index for a field along c.", "Born charges in e, as means over directions: Ti +6.37 (principal values +5.05, +6.85 and +7.21), O −3.18 (principal values −4.63, −3.60 and −1.32)."]}, "run_times": {"this_calculation": ["Our DFT code, HSE06 single point (6 atoms, 72 k-points): 19 s on 16 vCPUs (Intel Xeon).", "Our DFT code, HSE06 DFPT permittivity and Born charges with their ground state (6 atoms, 72 k-points, 288-point k-mesh for the field's response in a reduced basis, 36-point k-mesh for the exact exchange in that response): 7.5 min on 16 vCPUs (Intel Xeon).", "Together these used 2.1 vCPU-hours."]}}